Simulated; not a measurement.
{"formula": "ZrMn2CP", "space_group": "Cmcm", "property": "Bader charges", "method": {"name": "r²SCAN, with Bader's analysis of the density", "program": "our DFT code", "known_error": "In our tests on over 100 crystals, our DFT code's and VASP's mean charges of an element differed by 0.01 e in the median, and by about 0.3 e at most, in perchlorates, where our DFT code's match a calculation with all the electrons."}, "notes": ["A Bader charge is not an oxidation state: in a salt it's usually smaller, and in an alloy it also counts how the atoms share the space.", "Our own script averages the atoms' charges, and gives any maximum of the density on a bond between two like atoms of a non-metal or metalloid to those atoms.", "Electrons between the atoms, as in an electride, count as an atom's unless the density has a maximum there.", "The remaining notes are on the crystal's structure and ground state.", "r²SCAN can give a metal moments that are too large, or that the real one lacks, and can choose the wrong order."], "structure": {"cell": {"a": 3.436, "b": 10.865, "c": 6.766}, "sites": [["Zr", "4c", 0, 0.4681, 0.25], ["Mn", "8f", 0, 0.1669, 0.0553], ["C", "4a", 0, 0, 0], ["P", "4c", 0, 0.7411, 0.25]], "relaxed_in": "r²SCAN", "starting_structure": "a calculated one, made by putting other elements into a structure from the Materials Project or the Crystallography Open Database and relaxing it with the learned potential PET-OMat"}, "values": {"mean_charges_e": {"Zr": 1.9, "Mn": 0.58, "C": -1.76, "P": -1.32}, "mean_basin_volumes_Å3": {"Zr": 12.7, "Mn": 10.4, "C": 12.6, "P": 17.0}}, "ground_state": {"method": "r²SCAN", "program": "our DFT code", "energy_above_hull_meV_per_atom": 66, "magnetic_order": "antiferromagnetic"}, "run_times": {"this_property": ["Our DFT code, r²SCAN single point with Bader charges (20 atoms, 336 k-points, spin-polarised): 73 s on 16 vCPUs (AMD EPYC)."]}}